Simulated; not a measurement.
{"reaction": "Hf(MeCp)2Me(OMe) → Hf(MeCp)Me(OMe) + MeCp", "what": "Loss of MeCp from methoxo(methyl)bis(methylcyclopentadienyl)hafnium as a radical, in the gas", "ligands": {"MeCp": "methylcyclopentadienyl", "Me": "methyl", "OMe": "methoxo"}, "about": "Each species is calculated as one uncharged molecule in vacuum, in its lowest form found, whatever its form in a real solid, liquid or vapour. Molecules are chosen to fill series, and some have never been made.", "method": {"program": "The DFT code, in Gaussian basis sets, with all electrons and scalar relativity (X2C).", "structures": "Shapes, conformers and spins were searched with the learned potential OrbMol-v2. The lowest few of each spin were then relaxed in PBE0-D3(BJ), which also gave the harmonic vibrations. That used x2c-TZVPPall on C and H, and the energies' basis on other atoms.", "energies": "Single points on those structures, each with a search for lower electronic states, in x2c-TZVPPall (quadruple zeta from K on) with added diffuse functions, and with no counterpoise correction. Open shells are unrestricted, and so is a singlet where that lowers it. Each species has the spin that is lowest in ωB97M-V, which is the main method. ωB97M(2) is a double hybrid. Its second-order term can fail badly for a partly filled d shell, above all in the first row.", "CCSD(T)": "On restricted Hartree–Fock orbitals, in x2c-TZVPPall, plus MP2's change on going to x2c-QZVPPall with added diffuse functions. Hf to Hg instead have cc-pwCVTZ-PP and cc-pwCVQZ-PP, with core potentials. The valence is correlated, with any shells just under it, and the rest is frozen. It isn't extrapolated to a complete basis.", "thermal_terms": "An ideal gas at 1 bar, of rigid rotors with PBE0-D3(BJ)'s unscaled harmonic vibrations. The entropy of modes under about 100 cm⁻¹ is damped by Grimme's formula. Only one conformer counts, so entropies and free energies of floppy molecules are rough. All the methods share these terms, and the spin–orbit shift.", "charges_and_bond_orders": "Intrinsic charges and spin populations come from the DFT code's own form of intrinsic atomic orbitals, and bond orders are Wiberg–Mayer indices in similar orbitals.", "spin_orbit_coupling": "Its shift is that of self-consistent two-component PBE0, in a triple-zeta basis with spin–orbit core potentials on heavy atoms. A light degenerate radical has its first-order lowering instead, and a free F, Cl or Br atom has its hydride's shift plus that lowering (an atom's from the DFT code's built-in PBE atom)."}, "check_against_measurements": "This reaction counts as unchecked, as the check had too few cases like it. On 30 measured transition metals' bond enthalpies (nearly all to F, Cl or methyl, and none of them to Zr or Hf), ωB97M-V is off by a mean of 18 kJ/mol (4.8%), and passes the marks that were set beforehand.", "check_of_the_search": "Of 139 random reactions that were searched again, with 2.5 times the effort and other random starts, 0 of 263 species and 2 of 32 saddles came out over 4 kJ/mol lower. The largest fall in a barrier was 41 kJ/mol (13%). The reaction enthalpies moved by a mean of 0.1 kJ/mol (0.04%). That leaves out 1 whose repeat hadn't ended.", "products_less_reactants": {"enthalpy_at_298_K_kJ_per_mol": {"ωB97M-V": 397.7, "PBE0-D3(BJ)": 377.5, "r²SCAN-D4": 366.8, "ωB97M(2)": 413.5, "CCSD(T)": 401.8}, "agreement": "The 5 values agree on its sign. They span 47 kJ/mol, or 12% of ωB97M-V's.", "its_parts_kJ_per_mol": {"ωB97M-V electronic energy": 413.7, "spin–orbit shift": -0.5, "PBE0-D3(BJ) zero-point energy": -19.6, "heating to 298 K": 4.2}, "PBE0-D3(BJ)_entropy_at_298_K_J_per_mol_K": 240, "ωB97M-V_Gibbs_energy_at_1_bar_kJ_per_mol": {"298 K": 326, "500 K": 279, "700 K": 232}, "D3(BJ)_dispersion's_part_of_PBE0's_value_kJ_per_mol": 33.7}, "the_broken_bond_in_PBE0-D3(BJ)": {"ligand": "MeCp", "binds": "by 5 of its 5 possible donor atoms", "distances_Å": {"Hf–C": [2.5, 2.523, 2.529, 2.535, 2.554]}, "sum_of_those_bonds'_orders": 1.14, "ligand's_intrinsic_charge_e": -0.3, "ligand's_Bader_charge_e": -0.54, "electronic_energy_to_part_the_unrelaxed_fragments_kJ_per_mol": 469, "their_relaxation_afterwards_kJ_per_mol": {"the rest": -53, "the ligand": -23}}, "ceilings_on_the_rate": {"method": "A rough ceiling, as no path was searched: the equilibrium constant, times the rate at which the two products would rejoin if every collision of hard spheres 5 Å across did so, and at most kT/h. A barrier to rejoining, a change of spin or the need to line up makes the real rate lower, perhaps by powers of ten. It's the forward rate alone, in the high-pressure limit, so a small molecule at a reactor's pressure can be far slower, and a surface far faster. The rates aren't checked against measurements, and an error of 10 kJ/mol changes one 8-fold at 300 °C. The methods share their entropies, whose error can be tenfold too, and isn't in the spread.", "200 °C": {"log10_of_the_rate_per_s": {"ωB97M-V": -21.8, "PBE0-D3(BJ)": -19.5, "r²SCAN-D4": -18.4, "ωB97M(2)": -23.5, "CCSD(T)": -22.2}, "spread_across_methods_in_powers_of_ten": 5.2, "in_ωB97M-V": {"set_by": "the products' parting", "ΔH_kJ_per_mol": 397, "log10_of_the_prefactor_of_exp(−ΔH/RT)_per_s": 22.1}}, "300 °C": {"log10_of_the_rate_per_s": {"ωB97M-V": -14.2, "PBE0-D3(BJ)": -12.3, "r²SCAN-D4": -11.4, "ωB97M(2)": -15.6, "CCSD(T)": -14.6}, "spread_across_methods_in_powers_of_ten": 4.3, "in_ωB97M-V": {"set_by": "the products' parting", "ΔH_kJ_per_mol": 397, "log10_of_the_prefactor_of_exp(−ΔH/RT)_per_s": 21.9}}, "400 °C": {"log10_of_the_rate_per_s": {"ωB97M-V": -8.9, "PBE0-D3(BJ)": -7.3, "r²SCAN-D4": -6.5, "ωB97M(2)": -10.1, "CCSD(T)": -9.2}, "spread_across_methods_in_powers_of_ten": 3.6, "in_ωB97M-V": {"set_by": "the products' parting", "ΔH_kJ_per_mol": 396, "log10_of_the_prefactor_of_exp(−ΔH/RT)_per_s": 21.8}}}, "species": [{"species": "Hf(MeCp)2Me(OMe)", "name": "methoxo(methyl)bis(methylcyclopentadienyl)hafnium", "formula": "C14H20HfO", "spin": "singlet", "starts_relaxed": {"by the learned potential": 32, "by DFT, until clearly higher": 2}, "in_PBE0-D3(BJ)": {"bonds_to_the_centre": [{"ligand": "MeCp", "count": 1, "binds": "by 5 of its 5 possible donor atoms", "distances_Å": {"Hf–C": [2.508, 2.51, 2.52, 2.522, 2.525]}, "sum_of_those_bonds'_orders": 1.16, "ligand's_intrinsic_charge_e": -0.29}, {"ligand": "MeCp", "count": 1, "binds": "by 5 of its 5 possible donor atoms", "distances_Å": {"Hf–C": [2.5, 2.523, 2.529, 2.535, 2.554]}, "sum_of_those_bonds'_orders": 1.14, "ligand's_intrinsic_charge_e": -0.3}, {"ligand": "Me", "count": 1, "distances_Å": {"Hf–C": 2.26}, "bond_order": 0.82, "relaxed_force_constant_N_per_m": 170, "ligand's_intrinsic_charge_e": -0.39}, {"ligand": "OMe", "count": 1, "distances_Å": {"Hf–O": 1.934}, "bond_order": 0.99, "relaxed_force_constant_N_per_m": 313, "ligand's_intrinsic_charge_e": -0.36}], "angles_degrees": {"C–Hf–MeCp": [104, 105], "C–Hf–O": [97], "MeCp–Hf–MeCp": [130], "MeCp–Hf–O": [107, 109]}, "centre's_charge_e": {"intrinsic": 1.33, "Bader": 2.29}, "dipole_moment_D": 2.04, "highest_filled_level_eV": -6.29, "orbital_gap_eV": 6.01, "zero_point_energy_kJ_per_mol": 790.4, "entropy_at_298_K_J_per_mol_K": 582, "strongest_harmonic_infrared_bands_[cm⁻¹,km/mol]": [[811, 141], [822, 84], [1224, 367], [2979, 123], [3051, 102]], "atoms_Å": "Hf 0.000 0.000 0.000; C 2.431 -0.615 0.109; C 1.762 -1.563 0.911; C 1.928 -1.745 2.382; C 0.950 -2.336 0.046; C 1.121 -1.867 -1.270; C 2.034 -0.794 -1.234; H 3.131 0.123 0.471; H 0.998 -2.056 2.857; H 2.259 -0.822 2.861; H 2.678 -2.512 2.593; H 0.292 -3.135 0.352; H 0.623 -2.244 -2.148; H 2.366 -0.215 -2.081; C 0.967 2.083 0.989; C -0.403 2.140 1.335; C -0.972 2.070 2.710; C -1.127 2.266 0.137; C -0.213 2.337 -0.942; C 1.083 2.240 -0.415; H 1.783 1.994 1.690; H -0.298 1.550 3.392; H -1.924 1.540 2.711; H -1.139 3.074 3.108; H -2.204 2.282 0.055; H -0.473 2.430 -1.985; H 2.003 2.256 -0.978; C -1.355 -0.337 -1.777; H -1.679 -1.383 -1.809; H -0.898 -0.114 -2.747; H -2.256 0.278 -1.695; C -1.746 -1.641 2.180; O -1.209 -0.683 1.346; H -1.254 -2.616 2.062; H -2.812 -1.782 1.966; H -1.654 -1.343 3.232"}}, {"species": "Hf(MeCp)Me(OMe)", "name": "methoxo(methyl)(methylcyclopentadienyl)hafnium", "formula": "C8H13HfO", "spin": "doublet", "⟨S²⟩_in_ωB97M-V": 0.752, "starts_relaxed": {"by the learned potential": 32, "by DFT, until clearly higher": 4}, "in_PBE0-D3(BJ)": {"bonds_to_the_centre": [{"ligand": "MeCp", "count": 1, "binds": "by 5 of its 5 possible donor atoms", "distances_Å": {"Hf–C": [2.431, 2.458, 2.46, 2.546, 2.562]}, "sum_of_those_bonds'_orders": 1.24, "ligand's_intrinsic_charge_e": -0.38}, {"ligand": "Me", "count": 1, "distances_Å": {"Hf–C": 2.228}, "bond_order": 0.8, "relaxed_force_constant_N_per_m": 181, "ligand's_intrinsic_charge_e": -0.43}, {"ligand": "OMe", "count": 1, "distances_Å": {"Hf–O": 1.904}, "bond_order": 1.09, "relaxed_force_constant_N_per_m": 418, "ligand's_intrinsic_charge_e": -0.32}], "angles_degrees": {"C–Hf–MeCp": [113], "C–Hf–O": [111], "MeCp–Hf–O": [137]}, "centre's_charge_e": {"intrinsic": 1.13, "Bader": 1.92}, "centre's_intrinsic_spin_population": 0.96, "dipole_moment_D": 1.28, "highest_filled_level_eV": -4.25, "orbital_gap_eV": 3.11, "zero_point_energy_kJ_per_mol": 489.7, "entropy_at_298_K_J_per_mol_K": 501, "strongest_harmonic_infrared_bands_[cm⁻¹,km/mol]": [[478, 70], [795, 58], [1234, 489], [3012, 125], [3080, 71]], "atoms_Å": "Hf 0.000 0.000 0.000; C 0.747 -1.587 -1.721; C 0.727 -0.357 -2.431; C 1.906 0.333 -3.026; C -0.606 0.082 -2.471; C -1.427 -0.865 -1.809; C -0.588 -1.918 -1.374; H 1.621 -2.199 -1.553; H 1.736 1.407 -3.111; H 2.113 -0.053 -4.028; H 2.803 0.180 -2.424; H -0.942 1.012 -2.906; H -2.500 -0.818 -1.711; H -0.903 -2.800 -0.836; C 0.728 2.101 -0.130; H 1.779 2.111 -0.450; H 0.688 2.601 0.845; H 0.176 2.722 -0.843; C -0.432 -0.921 3.129; O -0.244 -0.513 1.817; H 0.342 -1.636 3.426; H -0.387 -0.065 3.809; H -1.408 -1.402 3.250"}}, {"species": "MeCp", "name": "methylcyclopentadienyl radical", "formula": "C6H7", "smiles": "CC1=CC=C[CH]1", "spin": "doublet", "⟨S²⟩_in_ωB97M-V": 0.765}], "run_times": ["search over shapes, conformers and spins, with the learned potential OrbMol-v2, 3 runs (13 to 36 atoms): 31 to 341 s each on 4 vCPUs (AMD EPYC).", "PBE0-D3(BJ) relaxations and vibrations, in the DFT code, 2 runs (23 to 36 atoms): 503 to 785 s each on 16 vCPUs (AMD EPYC).", "single points in four functionals, with PBE0's charges and bond orders, in the DFT code, 2 runs (23 to 36 atoms): 213 to 226 s each on 16 vCPUs (AMD EPYC).", "PBE0-D3(BJ) relaxations and vibrations, in the DFT code (13 atoms): 57 s on 4 vCPUs (AMD EPYC).", "single points in four functionals, with PBE0's charges and bond orders, in the DFT code (13 atoms): 67 s on 4 vCPUs (AMD EPYC).", "PBE0 single points without and with spin–orbit coupling, in the DFT code (36 atoms): 19 s on 16 vCPUs (AMD EPYC).", "CCSD(T) in a triple-zeta basis, and MP2 in a quadruple-zeta one, in the DFT code, 2 runs (23 to 36 atoms): 81 to 155 s each on one H200.", "PBE0 single points without and with spin–orbit coupling, in the DFT code (23 atoms): 120 s on 8 vCPUs (AMD EPYC).", "PBE0 single points without and with spin–orbit coupling, in the DFT code (13 atoms): 19 s on 4 vCPUs (AMD EPYC).", "CCSD(T) in a triple-zeta basis, and MP2 in a quadruple-zeta one, in the DFT code (13 atoms): 118 s on 16 vCPUs (AMD EPYC).", "PBE0-D3(BJ) single points of the two unrelaxed fragments, in the DFT code (23 atoms): 18 s on 16 vCPUs (AMD EPYC)."]}